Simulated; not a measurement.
{"formula": "GeP2", "space_group": "Pbam", "property": "point defect", "of": {"defect": "Si on P's site", "site": ["P", "4h", 0.1123, 0.6121, 0.5]}, "method": {"name": "DD-RSH-CAM supercell at one k-point, with the atoms held where r²SCAN+rVV10 left them after a search in PBEsol, and corrected for its size", "program": "VASP 6.6.1, with our DFT code for the band gap and the permittivities, and pydefect 0.10.1 for the correction", "known_error": "Four deep acceptors' levels were 0.4 to 1.2 eV deeper than measured."}, "notes": ["Only the nearest neighbours are listed, so longer bonds may be left out.", "The remaining notes are on the crystal's structure and ground state.", "The gap in r²SCAN+rVV10 is typically 20 to 30% too narrow, by our tests."], "caution": "Some of these results are doubtful; see the notes after them.", "values": {"host_band_gap_eV": 1.65, "stable_charges": [0, -1], "transition_levels": [{"charges": "0/-1", "above_valence_band_eV": 0.83, "below_conduction_band_eV": 0.81}]}, "structure": {"cell": {"a": 10.056, "b": 14.477, "c": 3.504}, "sites": [["Ge", "4g", 0.0849, 0.1429, 0], ["Ge", "4h", 0.1978, 0.7686, 0.5], ["P", "4g", 0.1561, 0.2957, 0], ["P", "4g", 0.2242, 0.5486, 0], ["P", "4h", 0.0542, 0.8959, 0.5], ["P", "4h", 0.1123, 0.6121, 0.5]], "relaxed_in": "r²SCAN+rVV10", "starting_structure": "a guess, made by putting other elements into another crystal's structure, and relaxing or resizing it with learned potentials"}, "ground_state": {"method": "r²SCAN+rVV10", "program": "our DFT code", "energy_above_hull_meV_per_atom": 3, "magnetic_order": "none"}, "notes_on_the_results": {"notes": ["Charges from +1 to −1 were calculated, in a supercell of 72 atoms whose images lie 10.1 Å apart. There, at one mean-value k-point, away from Γ, VASP relaxed ten defect structures with PBEsol, and then, with r²SCAN+rVV10, the best at each charge that the defect held. A relaxation stops, often at its first step in the second functional, once it is predicted to gain under 4 meV more in the first or 8 meV in the second, and that gain is counted. One that runs out of steps may have up to 50 meV left. The size correction (after Kumagai and Oba) uses a static permittivity of 9.5 to 12.1 by axis. Of three sites it is on the one that is lowest at a charge of −1, by 0.25 and 0.41 eV in PBEsol. Its other charges were started only there, and on another site its levels may differ. Of the four sites that P has, only three were calculated.", "VASP then ran DD-RSH-CAM on three of the defect's structures and on the perfect cell, with the atoms held. Those are the states that were stable in r²SCAN or might become so, and the hybrid hasn't tested any other charge. The valence-band top is the perfect cell's highest level, moved by r²SCAN's step from its k-point to the true top, and the gap of 1.6 eV is DD-RSH-CAM's by our DFT code. DD-RSH-CAM's share of exact exchange falls from 100% at short range to 10% at long range, which is the inverse of the crystal's electronic permittivity, and is half way between at 0.4 Å.", "A carrier is widely spread in the hybrid. In so small a cell its exchange with itself and the size correction then make its level too deep, so that isn't settled.", "A charge of +1 isn't counted, since its last carriers are probably the band's own, which only so small a cell holds near the defect.", "As the Fermi level rises through the gap, the defect's charge seems to go from +1 to 0, then −1. (+1/0) isn't settled, and came out 0.22 eV above the valence-band top and 1.43 eV below the conduction-band bottom. (0/−1) lies 0.83 eV above the valence-band top and 0.81 eV below the conduction-band bottom.", "Counting from the valence-band top, the study from r²SCAN+rVV10's energies, in HSE06's gap of 1.6 eV, has (0/−1) at 0.78 eV. That puts (0/−1) 0.85 eV below HSE06's conduction-band bottom.", "At a charge of −1, it has 2 P at 2.37 Å and 1 Ge at 2.48 Å, where P had 2 P at 2.28 Å and 1 Ge at 2.42 Å. At a charge of 0, with one unpaired electron and 44% of the atoms' spin on one Si, it has 2 P at 2.33 Å and 1 Ge at 2.44 Å, where P had 2 P at 2.28 Å and 1 Ge at 2.42 Å. At a charge of +1, it has 2 P at 2.35 Å and 1 Ge at 2.43 Å, where P had 2 P at 2.28 Å and 1 Ge at 2.42 Å, and lies 0.3 Å off the site.", "At a charge of +1 a carrier has a wide orbital, which in so small a cell gains up to 0.16 eV too much by exchange with itself, so it may be bound that much less.", "The remaining notes are on the crystal's structure and ground state.", "Learned potentials relaxed some other structures of this formula and put them higher, and DFT didn't calculate them, so one may still be lower."]}, "run_times": {"this_property": ["Our DFT code, r²SCAN DFPT permittivity and Born charges with their ground state (24 atoms, 60 k-points, further k-points of its own for the field's response): 90 s on 16 vCPUs (AMD EPYC).", "Our DFT code, RPA@r²SCAN dielectric matrix at one q-point with its ground state (24 atoms, 3 k-points, 2,128 empty bands, 100 eV screening cutoff): 2.5 min on 16 vCPUs (Intel Xeon).", "Our DFT code, DD-RSH-CAM single point (24 atoms, 32 k-points): 3.1 min on 32 vCPUs (Intel Xeon).", "Our DFT code, DD-RSH-CAM's screened stand-in single point with band energies (24 atoms, 32 k-points, bands at 3 k-points): 3.4 min on 32 vCPUs (Intel Xeon).", "Our DFT code, r²SCAN single point (24 atoms, 20 k-points): 12 s on 4 vCPUs (AMD EPYC).", "Our DFT code, r²SCAN single point (24 atoms, 84 k-points): 12 s on 16 vCPUs (AMD EPYC).", "Our DFT code, r²SCAN single point with band energies, 2 runs (24 atoms, 20 k-points): 8 s (bands at 14 k-points) and 15 s (bands at 43 k-points) on 16 vCPUs (AMD EPYC).", "Our DFT code, r²SCAN single point with band energies, 2 runs (24 atoms, 20 k-points): 14 s (bands at 7 k-points) and 17 s (bands at 12 k-points) on 4 vCPUs (AMD EPYC).", "Our DFT code, HSE06 single point with band energies (24 atoms, 32 k-points, bands at 3 k-points): 3.4 min on 32 vCPUs (Intel Xeon).", "Our DFT code, r²SCAN single point with band energies (24 atoms, 32 k-points, bands at 4 k-points): 28 s on 4 vCPUs (Intel Xeon).", "Our DFT code, r²SCAN DFPT Γ-point phonons, permittivity and Born charges with their ground state (24 atoms, 60 k-points, further k-points of its own for the field's response): 7.1 min on 16 vCPUs (Intel Xeon).", "pydefect, finite-size charge corrections, 11 runs: 2 to 3 s each on 4 vCPUs (AMD EPYC), summing to 27 s.", "Its runs, timed or not, include those on the perfect crystal, and the semilocal search for the defect's structures."]}}